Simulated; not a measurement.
{"formula": "CaRh2Sb2", "space_group": "P4/nmm", "property": "plasma frequency and Fermi velocity", "method": {"name": "r²SCAN", "program": "The DFT code and BoltzTraP2 26.3.1", "known_error": "In our tests on 28 metals, its plasma frequencies missed the measured ones by 13% in the median and were mostly too high, most of all in the magnets Fe and FeSn, at 1.7 and 2.6 times the measured."}, "notes": ["BoltzTraP2 interpolated the bands from 2310 irreducible k-points. The sums over the Fermi surface are at 300 K, without spin–orbit coupling. The plasma frequency is Drude's, unscreened. All electrons are taken to have one mean free path λ, which isn't calculated. Correlations that make electrons heavier are left out.", "These are the figures of the magnetic order that is given, and can change much with that order."], "caution": "The crystal's structure or ground state is in some doubt; see the notes after the results.", "structure": {"origin_choice": 2, "cell": {"a": 4.48, "c": 10.608}, "sites": [["Ca", "2c", 0.25, 0.25, 0.2459], ["Rh", "2a", 0.75, 0.25, 0], ["Rh", "2c", 0.25, 0.25, 0.6266], ["Sb", "2b", 0.75, 0.25, 0.5], ["Sb", "2c", 0.25, 0.25, 0.8697]], "relaxed_in": "r²SCAN", "starting_structure": "a calculated one, made by putting other elements into a structure from the Materials Project or the Crystallography Open Database and relaxing it with the learned potential PET-OMat"}, "values": {"plasma_frequency_eV": 3.95, "rms_fermi_velocity_1e5_m_per_s": 5.0, "resistivity_times_mean_free_path_1e-16_ohm_m2": 16.5, "lowest_plasma_frequency_eV": 2.5, "highest_plasma_frequency_eV": 4.5, "resistivity_times_mean_free_path_along_best_axis_1e-16_ohm_m2": 12.3, "resistivity_times_mean_free_path_along_worst_axis_1e-16_ohm_m2": 51.5}, "ground_state": {"method": "r²SCAN", "program": "dft", "energy_above_hull_meV_per_atom": 44, "magnetic_order": "antiferromagnetic", "kind_of_order_is_decided_in_this_method": false}, "notes_on_the_results": {"notes": ["The plasma frequency is 4.50 eV in the ab plane and 2.50 along c, with a root mean square of 3.95. On their own k-mesh, these sums have 0.51 states per eV and atom at the Fermi level.", "The resistivity times λ is 12.3 × 10⁻¹⁶ Ω m² in the ab plane and 51.5 along c, with a harmonic mean of 16.5.", "The remaining notes are on the crystal's structure and ground state.", "The magnetic order is undecided, since the lowest states are too close to rank with confidence. DFT often gives a metal weak moments that the real one lacks, so this one's may not be real."]}, "run_times": {"this_property": ["r²SCAN single point with band energies, 20 runs (20 atoms, 256 k-points, spin-polarised): from 38 s (bands at 40 k-points) to 3.5 min (bands at 320 k-points) on 16 vCPUs, summing to 34 min.", "BoltzTraP2, band interpolation and Boltzmann transport, 6 runs (20 atoms, 28 bands): from 5 s (40 irreducible k-points) to 62 s (2,310 irreducible k-points) on 4 vCPUs (AMD EPYC), summing to 1.7 min.", "Together these used 9.3 vCPU-hours."]}}